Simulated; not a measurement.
{"formula": "Co3GaAl2", "space_group": "P4/mmm", "property": "vacancy", "of": {"defect": "Ga vacancy", "charge": 0}, "method": {"name": "r²SCAN supercell, relaxed in a fixed cell", "program": "dft", "known_error": "In 25 pure metals the vacancy's energy was 0.3 eV from the measured one on average and up to 1.1 eV off; no alloy or metallic compound was checked, and of magnetic compounds only two oxides, whose O vacancies were 0.3 and 0.9 eV too high."}, "notes": ["It is in an antiferromagnetic supercell of 72 atoms that repeats every 9.4 Å.", "In the compound the chemical potential of Ga is at most its element's, and wherever it is lower, the vacancy costs less by as much.", "The remaining notes are on the crystal's structure and ground state.", "r²SCAN can give a metal moments that are too large, or that the real one lacks, and can choose the wrong order."], "caution": "The crystal's structure or ground state is in some doubt; see the notes after the results.", "values": {"formation_energy_with_its_atom_put_in_its_element_eV": 2.31, "the_same_with_no_atom_moved_eV": 2.47, "element_as": "α-Ga (space group Cmce)", "change_of_net_moment_muB": 0.0}, "structure": {"cell": {"a": 2.858, "c": 8.432}, "sites": [["Co", "1a", 0, 0, 0], ["Co", "2g", 0, 0, 0.3333], ["Ga", "1d", 0.5, 0.5, 0.5], ["Al", "2h", 0.5, 0.5, 0.1656]], "relaxed_in": "r²SCAN", "starting_structure": "a calculated one from the Alexandria database"}, "ground_state": {"method": "r²SCAN", "program": "dft", "energy_above_hull_meV_per_atom": 0, "magnetic_order": "antiferromagnetic"}, "notes_on_the_results": {"notes": ["Relaxing moves the nearest atoms: 8 Co by under 0.01 Å; 4 Ga by 0.08 Å inwards; 2 Al by 0.05 Å inwards.", "A learned potential (PET-OMat) gave DFT its first guess, and found no other low minimum by pushing the atoms around this vacancy.", "The remaining notes are on the crystal's structure and ground state.", "In its magnetic order, a distortion strains the crystal by up to 1.6%, which is averaged out in the structure that is given."]}, "run_times": {"this_property": ["The learned potential PET-OMat, relaxations of a supercell with a vacancy (71 atoms, 1 defect position): 31 s on 16 vCPUs (Intel Xeon).", "r²SCAN relaxation in a fixed cell, 2 runs (3×3×3 k-mesh, spin-polarised): 2.1 min (72 atoms, 4 steps) and 2.6 min (71 atoms, 3 steps) on 16 vCPUs (Intel Xeon).", "r²SCAN single point, 3 runs (spin-polarised): from 50 s (71 atoms, 3×3×3 k-mesh) to 18 min (71 atoms, 180 k-points) on 16 vCPUs, summing to 20 min.", "r²SCAN single point (12 atoms, 162 k-points, spin-polarised): 34 s on 4 vCPUs (Intel Xeon).", "Together these used 6.9 vCPU-hours.", "Its runs, timed or not, include those on the perfect crystal, but not any shared ones behind its element's energy."]}}